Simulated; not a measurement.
{"stack_from_the_bottom_up": "Ti(0001) | RuAl(110)", "subject": "The electrical resistance and the adhesion of a clean, sharp join of two conductors, as at the floor of a via in a chip's wiring.", "series": ["Sharp joins with Ti(0001) (what changes is the other conductor, and with it the match of the lattices)", "Sharp joins with RuAl(110) (what changes is the other conductor, and with it the match of the lattices)"], "method": {"structure": "Plane-wave PAW r²SCAN in our DFT code, at 0 K, with a smooth cutoff centred on 450 eV and no spin–orbit coupling. The slab has 110 atoms and 75 Å², with vacuum beyond it and a dipole correction. Its crystals share one plane lattice, at which each bulk was relaxed along the normal. Each lead's outer planes keep that bulk's spacing, and the upper ones move as one block. The rest was relaxed with 10 k-points in the plane and 0.2 eV of Gaussian smearing, with spin. The candidate forms were ranked without spin, and only the lowest few were tried with it.", "search": "The learned potentials PET-MAD-XS and PET-MAD proposed forms, in 360 relaxations and short anneals. Those varied each crystal's translation and twin, and the number of each lead's atoms at its face (by whole formula units), which come from or go to its bulk. 2 of 2 independent searches ended within 0.01 J/m² of PET-MAD's lowest. r²SCAN relaxed 5 forms, and the lowest that kept both leads' crystals whole is given. The faces, their terminations and orientation, and the repeat were chosen, and not searched. The interfaces were kept sharp, so mixing and reaction weren't tried.", "resistance": "Landauer transmission at zero bias between two semi-infinite perfect crystals, from plane-wave PAW DFT in our DFT code, in r²SCAN, PBEsol and LAK (the meta-GGA of Lebeda, Aschebrock and Kümmel), all on one structure. The junction's potential comes from a slab of 220 atoms, with about 15 Å or more of each crystal, k-points that span 38 Å or more, a Gaussian smearing of 0.1 eV and no search for lower electronic states. Each crystal's potential comes from a bulk run of its own. The plane waves fade out smoothly around 450 eV in r²SCAN, 360 eV in PBEsol and 570 eV in LAK. The conductance per area, G, is averaged over the electrons' energies at 300 K, with the atoms at rest, and is summed over 74 inequivalent k-points in r²SCAN, on a fixed mesh of 18×8. With G₁ and G₂ the perfect crystals' ballistic conductances, the specific resistance is 1/G − (1/G₁ + 1/G₂)/2, a formula that takes the arriving electrons' directions to be randomised. 1 fΩ m² is 10⁻¹⁵ Ω m².", "adhesion": "The work of adhesion parts two materials. A bare lead is left with a perfect, pure face, for which any atoms come from or go to its bulk. Each half keeps the stack's plane lattice, and was shaken and relaxed by r²SCAN, with no search for reconstructions. The energies are single points with 22 k-points and 0.15 eV of smearing, extrapolated to none, each with a search for lower electronic states, which tries other magnetic orders in r²SCAN only. PBEsol and RPBE use r²SCAN's structures, scaled evenly to their own mean volume of the two leads."}, "checks_and_errors": {"resistance": "This method missed its lab check. On sharp joins of 27 pairs of elemental metals, the main method differed from the resistances measured in cold, mostly sputtered multilayers by a factor of 1.8 on average, with 16 too high, and several off by over threefold. A magnet counted by a quarter of the sum of its two spins' resistances. Without the 4 pairs that mix most in those samples the mean factor was 1.6. Where two pairs' measurements differ by over 75%, it ordered them rightly 83% of the time. Through a layer of h-BN it was many orders of magnitude under the one measurement, whose transferred sheet may not have been in clean contact. We found no usable measurement for a conducting liner, a residue or a compound's join. As a second code, SIESTA with TBtrans repeated 88 of our smaller junctions in PBEsol, on the same structures and by the same formula. Of those, 53 had a liner or residue, and 81 were drawn at random. It gave no result on 2 more. It hadn't finished 2 more. Our DFT code's whole resistance differed from SIESTA's by a median 1.9%, and by at most 17%.", "adhesion": "Works of adhesion missed our lab check, on 12 similar pairs, nearly all with Cu. Clean cells at 0 K differed from the measurements, most of which were made hot, by 99% of their size on average (10 too high).", "our_tests_of_these_stacks": "In 12 stacks, longer leads with refined k-points moved the resistance by under 4%, but by 9% through graphene. In eight, denser k-points moved the work by under 1%. Relaxing 4 Å more of each lead moved the work by up to 3%, and the resistance by up to 4% in six joins and by 5, 9 and 21% through three crystalline films. In 12 joins drawn at random, a search of twice the effort from another seed found a form over 0.01 J/m² lower once, by 0.02 J/m². Another orientation can change both values far more. ", "limits": "A real join is often rough, mixed or contaminated. A small repeat has no widely spaced misfit dislocations, and fixes the crystals' orientation and strain."}, "layers_in_r²SCAN": {"lower Ti": {"crystal": "hcp", "surface_cells": 10, "principal_strains_in_the_plane_percent": [0.8, -0.2], "strain_along_the_normal_percent": -0.2}, "upper RuAl": {"crystal": "CsCl type", "surface_cells": 6, "principal_strains_in_the_plane_percent": [0.2, -0.8], "strain_along_the_normal_percent": 0.2, "least_angle_between_its_closest_rows_and_those_of_the_crystal_below_deg": 19}, "atoms_added_to_the_lower_and_the_upper_lead's_perfect_face": [0, 0]}, "resistance": {"by_method": {"r²SCAN": {"specific_resistance_fOhm_m2": 3.74, "conductance_per_fOhm_m2": 0.2064, "perfect_crystal's_ballistic_conductance_per_fOhm_m2": {"lower Ti": 0.681, "upper RuAl": 1.36}, "percent_of_channels_reflected": {"lower Ti": 69.7, "upper RuAl": 84.9}, "percent_that_must_reflect_for_want_of_a_channel_at_the_same_wavevector_of_this_cell": {"lower Ti": 2.0, "upper RuAl": 51.0}, "change_in_the_resistance_on_every_other_k_point_percent": 1.1}, "PBEsol": {"specific_resistance_fOhm_m2": 3.34, "conductance_per_fOhm_m2": 0.2264, "perfect_crystal's_ballistic_conductance_per_fOhm_m2": {"lower Ti": 0.706, "upper RuAl": 1.37}, "percent_of_channels_reflected": {"lower Ti": 67.9, "upper RuAl": 83.4}, "percent_that_must_reflect_for_want_of_a_channel_at_the_same_wavevector_of_this_cell": {"lower Ti": 3.0, "upper RuAl": 50.0}, "change_in_the_resistance_on_every_other_k_point_percent": -0.5}, "LAK": {"specific_resistance_fOhm_m2": 4.12, "conductance_per_fOhm_m2": 0.1902, "perfect_crystal's_ballistic_conductance_per_fOhm_m2": {"lower Ti": 0.652, "upper RuAl": 1.36}, "percent_of_channels_reflected": {"lower Ti": 70.8, "upper RuAl": 86.1}, "percent_that_must_reflect_for_want_of_a_channel_at_the_same_wavevector_of_this_cell": {"lower Ti": 2.0, "upper RuAl": 53.0}, "change_in_the_resistance_on_every_other_k_point_percent": 1.3}}, "range_across_methods_as_percent_of_their_mean": 20.9, "what_it_adds_to_a_via_of_10_by_10_nm_in_r²SCAN_ohm": 37.4, "specific_resistance_if_the_join_scattered_every_electron_at_random_from_r²SCAN's_leads_fOhm_m2": 1.1}, "adhesion": {"lower Ti | upper RuAl": {"work_of_adhesion_J_m2": {"r²SCAN": 4.54, "PBEsol": 4.79, "RPBE": 3.96}, "work_functions_of_the_parted_faces_in_r²SCAN_eV": {"lower half": 4.02, "upper half": 4.79}}}, "with_copper_for_comparison": {"Ti(0001) | Cu(111)": {"specific_resistance_fOhm_m2": {"r²SCAN": 4.8, "PBEsol": 4.22, "LAK": 5.12}, "work_of_adhesion_J_m2": {"r²SCAN": 3.36, "PBEsol": 3.66, "RPBE": 2.77}}, "Cu(111) | RuAl(110)": {"specific_resistance_fOhm_m2": {"r²SCAN": 1.05, "PBEsol": 1.0, "LDA": 0.997}, "work_of_adhesion_J_m2": {"r²SCAN": 3.15, "PBEsol": 3.33, "RPBE": 2.43}, "notes": ["r²SCAN's resistance is with spin, and with moments of up to 0.3 μB at or near the join. Without spin the same structure has 1.02 fΩ m² (4% less). PBEsol and LDA lost those moments, which may be an artefact of r²SCAN, so the value without spin is the one to compare across methods."]}}, "bonds_and_charges_in_r²SCAN": {"lower Ti | upper RuAl": {"spacing_of_the_two_first_layers_A": 2.28, "their_ranges_of_heights_A": [0.1, 0.53], "pairs_of_the_two_materials": {"Ti-Al": {"shortest_A": 2.62, "within_3.19_A": {"per_nm2": 16.0, "mean_A": 2.85}}, "Ti-Ru": {"shortest_A": 2.32, "within_3.48_A": {"per_nm2": 28.0, "mean_A": 2.87}}}, "atoms_at_the_interface": {"lower Ti": {"Ti": {"atoms": 10, "mean_hirshfeld_moment_muB": 0.03}}, "upper RuAl": {"Ru": {"atoms": 6, "mean_hirshfeld_moment_muB": 0.01}, "Al": {"atoms": 6, "mean_hirshfeld_moment_muB": 0.0}}}}, "the leads' deeper relaxed planes": {"lower Ti": {"Ti": {"atoms": 20, "mean_hirshfeld_moment_muB": 0.02}}, "upper RuAl": {"Ru": {"atoms": 12, "mean_hirshfeld_moment_muB": -0.02}, "Al": {"atoms": 12, "mean_hirshfeld_moment_muB": 0.0}}}}, "notes": ["In r²SCAN, PBEsol and LAK: a crystal's potential in the slab strays from its bulk's by over 0.15 eV somewhere, so the slab may be too short.", "r²SCAN found moments of up to 1.5 μB in the stack, 1.5 μB in the lower half and 0.4 μB in the upper half, counting the slab's far faces.", "PBEsol found moments of up to 0.8 μB in the stack and 0.8 μB in the lower half, counting the slab's far faces.", "RPBE found moments of up to 1.2 μB in the stack and 1.2 μB in the lower half, counting the slab's far faces."], "structure": {"about": "The relaxed slab. Its first 20 atoms and its next 24 are perfect crystal, which the lower and the upper lead continue.", "cell_A": [[5.1258, 0.0, 0.0], [0.0, 14.6462, 0.0], [0.0, 0.0, 34.0]], "atoms_A": [["Ti", 0.009, 0.0, 8.814], ["Ti", 2.572, 1.465, 8.814], ["Ti", 0.009, 2.929, 8.814], ["Ti", 2.572, 4.394, 8.814], ["Ti", 0.009, 5.858, 8.814], ["Ti", 2.572, 7.323, 8.814], ["Ti", 0.009, 8.788, 8.814], ["Ti", 2.572, 10.252, 8.814], ["Ti", 0.009, 11.717, 8.814], ["Ti", 2.572, 13.182, 8.814], ["Ti", 4.262, 13.182, 6.5], ["Ti", 1.699, 0.0, 6.5], ["Ti", 4.262, 1.465, 6.5], ["Ti", 1.699, 2.929, 6.5], ["Ti", 4.262, 4.394, 6.5], ["Ti", 1.699, 5.858, 6.5], ["Ti", 4.262, 7.323, 6.5], ["Ti", 1.699, 8.788, 6.5], ["Ti", 4.262, 10.252, 6.5], ["Ti", 1.699, 11.717, 6.5], ["Ru", 0.374, 11.72, 24.45], ["Ru", 3.791, 9.279, 24.45], ["Ru", 2.083, 6.838, 24.45], ["Ru", 0.374, 4.397, 24.45], ["Ru", 3.791, 1.956, 24.45], ["Ru", 2.083, 14.161, 24.45], ["Al", 1.229, 9.279, 24.45], ["Al", 4.646, 6.838, 24.45], ["Al", 2.937, 4.397, 24.45], ["Al", 1.229, 1.956, 24.45], ["Al", 4.646, 14.161, 24.45], ["Al", 2.937, 11.72, 24.45], ["Ru", 2.083, 10.5, 26.563], ["Ru", 0.374, 8.059, 26.563], ["Ru", 3.791, 5.618, 26.563], ["Ru", 2.083, 3.177, 26.563], ["Ru", 0.374, 0.736, 26.563], ["Ru", 3.791, 12.941, 26.563], ["Al", 2.937, 8.059, 26.563], ["Al", 1.229, 5.618, 26.563], ["Al", 4.646, 3.177, 26.563], ["Al", 2.937, 0.736, 26.563], ["Al", 1.229, 12.941, 26.563], ["Al", 4.646, 10.5, 26.563], ["Ti", 4.403, 13.26, 15.755], ["Ti", 1.725, 14.553, 15.793], ["Ti", 4.207, 1.487, 15.81], ["Ti", 1.56, 2.799, 15.769], ["Ti", 4.074, 4.4, 15.785], ["Ti", 1.636, 5.853, 15.761], ["Ti", 4.281, 7.274, 15.845], ["Ti", 1.642, 8.846, 15.834], ["Ti", 4.279, 10.203, 15.746], ["Ti", 1.896, 11.715, 15.82], ["Ti", 0.042, 0.052, 13.463], ["Ti", 2.577, 1.445, 13.498], ["Ti", 5.071, 2.94, 13.488], ["Ti", 2.521, 4.411, 13.482], ["Ti", 0.005, 5.863, 13.489], ["Ti", 2.569, 7.313, 13.563], ["Ti", 0.016, 8.783, 13.485], ["Ti", 2.626, 10.246, 13.471], ["Ti", 0.075, 11.703, 13.556], ["Ti", 2.596, 13.184, 13.475], ["Ti", 4.275, 13.164, 11.186], ["Ti", 1.715, 0.003, 11.157], ["Ti", 4.251, 1.469, 11.167], ["Ti", 1.681, 2.919, 11.193], ["Ti", 4.258, 4.394, 11.169], ["Ti", 1.69, 5.876, 11.166], ["Ti", 4.237, 7.324, 11.176], ["Ti", 1.711, 8.768, 11.176], ["Ti", 4.287, 10.267, 11.16], ["Ti", 1.695, 11.714, 11.168], ["Ru", 0.379, 0.75, 17.815], ["Ru", 3.626, 12.855, 17.925], ["Ru", 2.016, 10.451, 17.901], ["Ru", 0.379, 8.054, 17.907], ["Ru", 3.857, 5.65, 17.881], ["Ru", 2.234, 3.273, 17.936], ["Al", 1.086, 12.938, 18.189], ["Al", 4.616, 10.502, 18.337], ["Al", 2.939, 8.053, 18.205], ["Al", 1.257, 5.625, 18.346], ["Al", 4.776, 3.174, 18.19], ["Al", 2.931, 0.74, 18.214], ["Ru", 2.057, 14.162, 20.211], ["Ru", 0.353, 11.74, 20.252], ["Ru", 3.772, 9.257, 20.263], ["Ru", 2.105, 6.859, 20.27], ["Ru", 0.392, 4.379, 20.251], ["Ru", 3.814, 1.954, 20.21], ["Al", 2.903, 11.706, 20.22], ["Al", 1.206, 9.285, 20.214], ["Al", 4.669, 6.833, 20.213], ["Al", 2.969, 4.413, 20.229], ["Al", 1.253, 1.953, 20.178], ["Al", 4.616, 14.164, 20.177], ["Ru", 3.781, 12.944, 22.329], ["Ru", 2.074, 10.503, 22.339], ["Ru", 0.375, 8.059, 22.34], ["Ru", 3.802, 5.616, 22.339], ["Ru", 2.091, 3.171, 22.329], ["Ru", 0.374, 0.735, 22.322], ["Al", 4.639, 10.502, 22.365], ["Al", 2.938, 8.06, 22.385], ["Al", 1.236, 5.614, 22.367], ["Al", 4.65, 3.166, 22.361], ["Al", 2.937, 0.735, 22.343], ["Al", 1.222, 12.951, 22.362]]}, "run_times": ["r²SCAN relaxation of a bulk crystal, in our DFT code (2 atoms): 5 s on 8 vCPUs (AMD EPYC).", "r²SCAN relaxation of a bulk crystal, in our DFT code (2 atoms): 8 s on 16 vCPUs (AMD EPYC).", "r²SCAN relaxation of the bulk crystals on their common plane lattice, in our DFT code (2 atoms): 44 s on 16 vCPUs (Intel Xeon 6975P-C).", "search for the stack's forms with the learned potentials PET-MAD-XS and PET-MAD, 2 runs (110 atoms): 487 to 606 s each on 16 vCPUs (AMD EPYC, Intel Xeon).", "r²SCAN relaxation of the stack, in our DFT code, 5 runs (110 to 112 atoms): 423 to 3,549 s each on 16 vCPUs (AMD EPYC, AMD EPYC 9755, Intel Xeon 6975P-C).", "r²SCAN single point of a strained bulk crystal, in our DFT code (2 atoms): 40 s on 16 vCPUs (Intel Xeon).", "r²SCAN single point, in our DFT code, 2 runs (110 atoms): 1,400 to 2,045 s each on 32 vCPUs (Intel Xeon).", "r²SCAN relaxation of the stack, in our DFT code (110 atoms): 520 s on 32 vCPUs (AMD EPYC).", "r²SCAN relaxation of one of the parted halves, in our DFT code, 3 runs (50 to 60 atoms): 106 to 286 s each on 16 vCPUs (Intel Xeon).", "r²SCAN single point, in our DFT code, 3 runs (50 to 60 atoms): 1,112 to 3,921 s each on 16 vCPUs (AMD EPYC, Intel Xeon).", "PBEsol relaxation of a bulk crystal, in our DFT code, 2 runs (2 atoms): 9 s each on 16 vCPUs (AMD EPYC).", "PBEsol single point, in our DFT code, 2 runs (50 to 60 atoms): 284 to 1,848 s each on 16 vCPUs (AMD EPYC, Intel Xeon).", "RPBE relaxation of a bulk crystal, in our DFT code, 2 runs (2 atoms): 10 to 11 s each on 16 vCPUs (AMD EPYC).", "RPBE single point, in our DFT code, 2 runs (50 to 60 atoms): 304 to 330 s each on 16 vCPUs (AMD EPYC, Intel Xeon).", "PBEsol single point, in our DFT code (110 atoms): 70 s on one H100.", "RPBE single point, in our DFT code (110 atoms): 254 s on 32 vCPUs (AMD EPYC).", "r²SCAN transmission in our DFT code (220 atoms): 126 s on one H100.", "PBEsol transmission in our DFT code (220 atoms): 100 s on one H100.", "LAK transmission in our DFT code (220 atoms): 180 s on one H100."]}